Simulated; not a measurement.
{"formula": "Yb2Ti2O7", "space_group": "Fd-3m", "property": "the elastic constants, and the bulk, shear and Young's moduli", "method": {"name": "small strains, starting from the crystal as relaxed in r²SCAN+D3", "program": "our DFT code", "run_in": "r²SCAN+D3", "as_run": ["Our DFT code strained the relaxed crystal, in r²SCAN+D3."], "in_general": "The cell is strained slightly along each independent direction, its atoms are relaxed, and the elastic constants are read from the stresses, in the ground state's own method and magnetic order. The moduli are Hill's means for a dense polycrystal at 0 K. They say how a perfect crystal gives at first, and nothing of when it yields or breaks. Our DFT code, VASP or ABINIT gives the forces and stresses, and our own scripts fit the constants to them. Outside our DFT code they also relax the atoms, and they correct VASP's stress for its cutoff."}, "notes": ["Our DFT code strained the relaxed crystal, in r²SCAN+D3."], "structure": {"origin_choice": 2, "cell": {"a": 9.987}, "sites": [["Yb", "16c", 0, 0, 0], ["Ti", "16d", 0.5, 0.5, 0.5], ["O", "8a", 0.125, 0.125, 0.125], ["O", "48f", 0.4182, 0.125, 0.125]], "relaxed_in": "r²SCAN+D3", "starting_structure": "a measured one from the Crystallography Open Database"}, "values": {"bulk_modulus_in_GPa": 208, "shear_modulus_in_GPa": 113, "Young's_modulus_in_GPa": 286}, "notes_on_the_results": {"notes": ["Elastic constants in GPa (atoms relaxed under strains of about 1%): C₁₁ = 372, C₁₂ = 125, C₄₄ = 106.", "A polycrystal, by Hill's mean: bulk modulus 208 GPa, shear modulus 113 GPa, Young's modulus 286 GPa, Poisson's ratio 0.27."]}, "run_times": {"this_calculation": ["Our DFT code, r²SCAN+D3 relaxation in a fixed cell for the elastic constants, 3 runs (22 atoms, 6×6×6 k-mesh, spin-polarised): from 36 s (1 step) to 5.3 min (5 steps) on 16 vCPUs, summing to 10 min."]}}